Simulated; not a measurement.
{"formula": "LiAc(CN2)2", "space_group": "P2_1/m", "property": "relaxed structure and formation energy", "method": {"name": "r²SCAN", "program": "dft", "known_error": "On compounds other than oxides and halides in our tests, it missed measured formation enthalpies by 0.06 eV per atom and volumes by 1.6% on average."}, "notes": ["A learned potential took the relaxation's first steps, and DFT finished it. No distortion of lower symmetry was looked for, except any that an order of spins or orbitals brings, so the crystal may be unstable against one.", "The values with spin–orbit coupling rest on a further run, with no atom moved. All the others leave it out.", "The hull is built from a list of measured and predicted phases of these elements, in the same method. Most of those were relaxed by a learned potential and then loosely by DFT, which in a few left the potential's cell as it was.", "A label such as C1 counts that element's sites, in the structure's order.", "The formation energy is relative to bcc Li, fcc Ac, graphite and N₂ molecules.", "Our list of phases has no other structure of this formula, so none was compared.", "Actinium has no stable isotope, so this crystal is radioactive.", "The gap in r²SCAN is typically 20 to 30% too narrow, by our tests."], "values": {"formation_energy_eV_per_atom": -0.887, "energy_above_hull_meV_per_atom": 0, "cohesive_energy_eV_per_atom": 5.82, "band_gap_eV": 3.73, "gap_is_direct": false, "least_direct_gap_eV": 3.79, "density_g_per_cm3": 4.78, "volume_Å3_per_atom": 13.64, "magnetic_order": "none", "formation_energy_with_spin_orbit_eV_per_atom": -0.885, "band_gap_with_spin_orbit_eV": 3.72, "least_direct_gap_with_spin_orbit_eV": 3.8, "dimensions_of_bonding": 3, "is_polar": false, "nearest_neighbours_Å": {"C–N": 1.22, "Li–N": 2.07, "Ac–N": 2.67}, "neighbours": {"Li": "4 N (1 at 2.07, 1 at 2.09 and 2 at 2.15 Å) and 4 C (1 at 2.52, 1 at 2.60 and 2 at 2.65 Å)", "Ac": "8 N at 2.67 to 2.78 Å", "C1": "2 N at 1.22 and 1.24 Å (178° apart) and 3 Li (1 at 2.60 and 2 at 2.65 Å)", "C2": "2 N at 1.22 and 1.23 Å (177° apart) and 1 Li at 2.52 Å", "N1 and N3": "1 C at 1.22 to 1.24 Å, 1 Li at 2.07 to 2.09 Å and 2 Ac at 2.67 to 2.71 Å", "N2": "1 C at 1.23 Å and 3 Ac (1 at 2.71 and 2 at 2.78 Å)", "N4": "1 C at 1.22 Å, 2 Li at 2.15 Å and 1 Ac at 2.72 Å"}, "shortest_distances_of_other_pairs_Å": {"Li–Ac": 3.54, "Li–Li": 3.91, "Ac–Ac": 3.95}, "lowest_mixture_of_other_formulas": [{"formula": "Ac2(CN2)3", "space_group": "C2/m", "share_of_atoms": 0.688, "formation_energy_eV_per_atom": -0.928, "structure_is_by_analogy": true}, {"formula": "Li2CN2", "space_group": "I4/mmm", "share_of_atoms": 0.312, "formation_energy_eV_per_atom": -0.765, "structure_is_from": "the Materials Project"}], "energy_above_that_mixture_meV_per_atom": -10}, "structure": {"cell": {"a": 5.47, "b": 3.947, "c": 10.33, "beta": 101.76}, "sites": [["Li", "2e", 0.104, 0.25, 0.3569], ["Ac", "2e", 0.5095, 0.25, 0.8032], ["C", "2e", 0.7288, 0.25, 0.4766], ["C", "2e", 0.9307, 0.25, 0.1119], ["N", "2e", 0.1533, 0.25, 0.1631], ["N", "2e", 0.705, 0.25, 0.0664], ["N", "2e", 0.7207, 0.25, 0.3559], ["N", "2e", 0.7467, 0.25, 0.5963]], "relaxed_in": "r²SCAN", "before_relaxation": {"source": "a guess, made by putting other elements into another crystal's structure, and relaxing or resizing it with learned potentials", "space_group": "P2_1/m", "cell": {"a": 5.55, "b": 3.869, "c": 10.326, "beta": 101.46}, "sites": [["Li", "2e", 0.085, 0.25, 0.3541], ["Ac", "2e", 0.5212, 0.25, 0.8037], ["C", "2e", 0.7272, 0.25, 0.4761], ["C", "2e", 0.9225, 0.25, 0.1106], ["N", "2e", 0.1411, 0.25, 0.1602], ["N", "2e", 0.7003, 0.25, 0.0669], ["N", "2e", 0.7074, 0.25, 0.3547], ["N", "2e", 0.7563, 0.25, 0.5961]]}}, "notes_on_the_results": {"notes": ["Through its 4 N, Li shares edges with 2 Ac, and corners with 2 Li (Li–N–Li 133°) and 2 Ac. Through its 8 N, Ac shares faces with 2 Ac, edges with 2 Li and 2 Ac, and corners with 2 Li. That count leaves out C.", "No moments survive from a start with parallel spins.", "The band gap is indirect, from the zone-boundary point k = (0.5, 0, −0.5) to Γ. The least direct gap lies at Γ. Here k is in the reciprocal axes of the conventional cell."]}, "run_times": {"relaxation_and_ground_state": ["The learned potential PET-MAD, first guess at the structure, which DFT may not use (16 atoms): 14 s on 4 vCPUs (AMD EPYC).", "r²SCAN single point, 2 runs (16 atoms): 16 s (32 k-points) and 67 s (48 k-points, spin-polarised) on 4 vCPUs (Intel Xeon).", "r²SCAN single point (16 atoms, 180 k-points): 14 s on 16 vCPUs (Intel Xeon).", "r²SCAN relaxation (16 atoms, 48 k-points, 10 steps): 42 s on 16 vCPUs (Intel Xeon).", "r²SCAN single point with band energies (16 atoms, 48 k-points, bands at 113 k-points): 15 s on 16 vCPUs (Intel Xeon).", "r²SCAN single point with band energies (16 atoms, 48 k-points, bands at 10 k-points): 29 s on 4 vCPUs (Intel Xeon).", "r²SCAN+SOC single point with band energies (16 atoms, 32 k-points, bands at 13 k-points): 47 s on 16 vCPUs (Intel Xeon).", "Together these used 40 vCPU-minutes."]}}